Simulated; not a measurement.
{"formula": "La2Rh3CuSi4", "space_group": "P-4m2", "property": "electric field gradients and quadrupole couplings", "method": {"name": "r²SCAN", "program": "dft", "known_error": "In our tests on 74 crystals, 83 quadrupole couplings of various elements lay typically 10% from the measured ones, and within 25% four times in five, though small ones can be far off."}, "notes": ["The gradients are for atoms at rest. Vzz is the tensor's principal value of largest size. A coupling is the size of eQVzz/h, for the isotope's tabulated quadrupole moment Q (Stone, IAEA, INDC(NDS)-0833, 2021). A site's number counts its element's sites in the structure's order."], "structure": {"cell": {"a": 4.233, "c": 9.803}, "sites": [["La", "2g", 0, 0.5, 0.2516], ["Rh", "1a", 0, 0, 0], ["Rh", "2g", 0, 0.5, 0.6235], ["Cu", "1b", 0.5, 0.5, 0], ["Si", "1c", 0.5, 0.5, 0.5], ["Si", "1d", 0, 0, 0.5], ["Si", "2g", 0, 0.5, 0.8731]], "relaxed_in": "r²SCAN", "starting_structure": "a calculated one from the Alexandria database"}, "values": {"sites": {"La": {"Vzz_1e21_V_per_m2": 6.71, "asymmetry": 0.44, "isotope": "139La", "quadrupole_coupling_size_MHz": 33.4, "highest_NQR_line_MHz": 7.02}, "Rh1": {"Vzz_1e21_V_per_m2": 0.74, "asymmetry": 0.0}, "Rh2": {"Vzz_1e21_V_per_m2": 1.16, "asymmetry": 0.09}, "Cu": {"Vzz_1e21_V_per_m2": 1.84, "asymmetry": 0.0, "Vzz_axis": "along c", "isotope": "63Cu", "quadrupole_coupling_size_MHz": 9.76, "highest_NQR_line_MHz": 4.88}, "Si1": {"Vzz_1e21_V_per_m2": -2.72, "asymmetry": 0.0}, "Si2": {"Vzz_1e21_V_per_m2": -2.63, "asymmetry": 0.0}, "Si3": {"Vzz_1e21_V_per_m2": 0.8, "asymmetry": 0.33}}}, "ground_state": {"method": "r²SCAN", "program": "dft", "energy_above_hull_meV_per_atom": 88, "magnetic_order": "none"}, "notes_on_the_results": {"notes": ["By Löwdin's projections, Cu's d orbitals hold 9.67 electrons, and dxy + dx²−y² − (dxz + dyz)/2 − dz² is +0.01, with z along the axis of Vzz. These counts move charge from anions to cations, so they compare only between sites with like neighbours, and to about 0.03 electron. A positive imbalance makes Vzz more positive, but uneven p orbitals, which aren't counted, often outweigh it.", "At La, Rh1, Rh2, Si1, Si2 and Si3, a coarser mesh of k-points may change the gradient by up to a quarter, or by 0.04 × 10²¹ V/m² where it is small."]}, "run_times": {"this_property": ["r²SCAN single point with electric field gradients, 2 runs (10 atoms): 17 s (1,152 k-points) and 26 s (2,250 k-points) on 16 vCPUs (AMD EPYC).", "r²SCAN single point (10 atoms, 486 k-points): 34 s on 4 vCPUs (AMD EPYC).", "Together these used 14 vCPU-minutes."]}}